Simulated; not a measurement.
{"formula": "Ba3Cu2Ag4", "space_group": "C2/m", "property": "surface energy and work function", "of": {"face": "(1 0 0)", "terminations": ["Ba, with Ag at 0.67 Å beneath it as cut", "Ag, with Cu at 0.60 Å beneath it as cut"]}, "method": {"name": "r²SCAN on a slab", "program": "dft", "known_error": "In our r²SCAN tests, work functions were 0.2 eV too low on average and up to 0.7 (37 faces of 16 crystals), and five elements' mean surface energies within 21% of measurement; compounds' are untested."}, "notes": ["The surface stress is rough: in our test on one face of a metal, it went from 0.8 to 1.9 N/m with the mesh and the thickness.", "The cut breaks 18.5 Ba–Ag (3.44 to 3.58 Å), 9.2 Ba–Cu (3.48 to 3.50 Å) and 2.3 Ag–Ag (2.86 Å) bonds per nm², for the two new faces together.", "The slab's two sides differ, so its energy and stress are their means, and any pair of numbers is in the order of the terminations.", "The slab is bare and stoichiometric. A learned potential (PET-OMat) chose its cut and starting positions, from which r²SCAN relaxed it, with its middle held. A reconstruction may have been missed, and no other thickness was tried."], "structure": {"cell": {"a": 12.029, "b": 4.682, "c": 9.261, "beta": 103.94}, "sites": [["Ba", "2a", 0, 0, 0], ["Ba", "4i", 0.3328, 0, 0.3364], ["Cu", "4i", 0.3913, 0, 0.7207], ["Ag", "4i", 0.0576, 0, 0.3819], ["Ag", "4i", 0.282, 0, 0.9351]], "relaxed_in": "r²SCAN", "starting_structure": "a calculated one from the Alexandria database", "slab": {"atoms": 27, "thickness_A": 17.5, "surface_cell": {"a": 4.68, "b": 9.26, "gamma": 90.0}}}, "values": {"mean_surface_energy_J_per_m2": 0.66, "work_function_eV": [2.28, 3.33], "mean_tensile_surface_stress_averaged_over_directions_N_per_m": 0.2, "outer_atoms_move_out_from_slab_middle_A": [{"Ba": -0.09}, {"Ag": -0.23}]}, "ground_state": {"method": "r²SCAN", "program": "dft", "energy_above_hull_meV_per_atom": 36, "magnetic_order": "none"}, "notes_on_the_results": {"notes": ["Another cut of this face gives 0.65 J/m²."]}, "run_times": {"this_property": ["The learned potential PET-OMat, first guess at the structure, which DFT may not use (9 atoms): 7 s on 4 vCPUs (AMD EPYC).", "The learned potential PET-OMat, screening and relaxations of candidate slabs, 3 runs (at most 112 atoms): from 32 s (1 face) to 4.8 min (16 faces) on 16 vCPUs, summing to 6.0 min.", "r²SCAN relaxation in a fixed cell, 4 runs (cell with vacuum, 4 steps): from 47 s (18 atoms, 64 k-points) to 2.0 min (54 atoms, 16 k-points) on 16 vCPUs (Intel Xeon), summing to 5.7 min.", "r²SCAN single point, 8 runs: from 36 s (9 atoms, 864 k-points) to 1.9 min (54 atoms, 36 k-points, cell with vacuum) on 16 vCPUs (Intel Xeon), summing to 10 min.", "Together these used 5.9 vCPU-hours.", "These runs were for 4 cuts of its faces together."]}}